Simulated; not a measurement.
{"material": "amorphous Ge₄₄As₂₁Se₃₅", "nominal_atomic_percent": {"As": 21.0, "Ge": 44.0, "Se": 35.0}, "how_its_cells_were_made": "A learned potential (a NEP) cooled 6 melts of about 100 atoms (starting temperature 1200 K) at 0.7 K/ps, under 0.3 GPa, and another, PET-MAD, annealed them. VASP, in r²SCAN+rVV10 without spin, then relaxed each glass's atoms and volume at 0 K. The melts were cooled under a load, which was chosen to bring six trial glasses near their measured densities. So fast a quench leaves more disorder than a real glass has, and the composition may really crystallise or unmix.", "cell": "Number 3 of 6. One cell's values scatter about the glass's.", "atoms_in_the_cell": {"As": 20, "Ge": 43, "Se": 34}, "structure": {"method": "A learned potential's quench, last relaxed in r²SCAN+rVV10 by our DFT code.", "cubic_cell_side_angstrom": 13.619, "positions_angstrom": {"As": [[7.5, 4.54, 6.52], [8.72, 4.12, 0.33], [13.04, 0.33, 7.7], [9.97, 9.54, 3.22], [6.63, 3.65, 9.9], [3.8, 3.35, 11.6], [7.09, 12.32, 7.17], [11.71, 8.09, 2.28], [3.49, 10.87, 11.71], [5.99, 6.12, 12.16], [13.38, 11.68, 6.8], [0.09, 12.54, 10.79], [6.74, 10.6, 8.95], [4.15, 0.34, 0.75], [7.29, 7.95, 1.74], [2.28, 13.17, 11.76], [5.01, 6.22, 4.41], [3.29, 1.28, 10.29], [8.02, 2.64, 8.11], [6.77, 2.5, 3.42]], "Ge": [[13.18, 8.09, 11.28], [11.4, 12.51, 1.05], [6.62, 10.5, 5.15], [5.59, 0.48, 10.36], [5.66, 6.05, 2.05], [4.43, 9.88, 8.31], [1.28, 5.02, 2.59], [9.94, 2.58, 3.6], [0.18, 13.12, 1.06], [6.17, 9.37, 13.56], [2.6, 6.56, 3.94], [10.93, 0.55, 6.51], [11.04, 10.79, 7.3], [0.75, 1.62, 3.95], [12.01, 4.0, 11.26], [1.53, 9.03, 5.77], [1.86, 1.03, 0.17], [8.33, 12.0, 1.52], [9.47, 12.66, 7.83], [10.12, 9.13, 5.65], [5.17, 2.34, 13.37], [0.55, 2.08, 6.36], [11.73, 11.31, 3.26], [6.22, 0.97, 7.97], [5.09, 0.78, 2.99], [13.04, 4.6, 4.11], [1.63, 3.25, 12.67], [13.34, 10.5, 12.18], [8.53, 3.91, 11.45], [9.51, 6.05, 10.6], [9.42, 10.48, 10.78], [12.8, 4.17, 6.59], [8.08, 6.46, 13.6], [3.55, 8.09, 9.97], [11.28, 6.27, 3.86], [6.53, 5.64, 8.49], [5.7, 11.73, 10.91], [0.7, 5.28, 0.16], [6.49, 3.79, 1.36], [13.15, 9.26, 3.97], [4.48, 1.96, 6.37], [5.59, 3.84, 5.12], [0.95, 11.12, 8.91]], "Se": [[11.64, 5.65, 9.61], [0.89, 10.88, 0.64], [6.39, 12.4, 2.87], [4.18, 6.3, 0.16], [11.18, 7.06, 6.12], [2.14, 8.82, 3.23], [3.85, 0.15, 4.96], [11.05, 10.74, 13.04], [6.95, 1.23, 12.2], [4.42, 9.61, 5.95], [1.08, 8.7, 9.14], [6.25, 8.35, 11.4], [2.45, 2.92, 2.78], [10.59, 2.91, 6.08], [9.32, 5.07, 3.33], [11.17, 9.49, 9.25], [1.46, 6.56, 6.01], [10.35, 12.96, 4.5], [9.45, 12.9, 10.15], [9.78, 7.59, 12.42], [10.33, 2.36, 11.05], [9.57, 0.4, 0.91], [4.33, 6.4, 8.16], [7.3, 11.38, 12.8], [12.44, 2.6, 2.77], [12.01, 4.78, 13.51], [0.84, 12.95, 3.36], [1.26, 7.45, 13.01], [8.33, 7.18, 8.9], [0.43, 3.02, 10.61], [7.85, 8.7, 6.23], [3.99, 10.22, 0.35], [2.54, 2.98, 7.32], [3.16, 11.99, 8.48]]}}, "density": {"method": "The volume that VASP's r²SCAN+rVV10 gave after the learned potential's quench.", "known_error": "It was about 4% under the measured density in 32 chalcogenide glasses and films.", "g_per_cm3": 4.8}, "thermal_conductivity": {"method": "Calculated by the harmonic theory of Allen and Feldman, in r²SCAN+rVV10 without spin, by our plane-wave PAW DFT code. That relaxed the cell's atoms again at its volume, to 0.003 eV/Å, and found its force constants by perturbation theory, at 300 eV and Γ. They were interpolated to 4×4×4 wavevectors, with the long-ranged forces of the Born charges. A mode's diffusivity sums its couplings to the others by the heat flux, and we gave that sum's delta function a Gaussian's standard deviation of 0.47 meV, which is four spacings of the lower half of the modes. The modes have Bose–Einstein statistics, and the structure is frozen at every temperature. Anharmonicity, the long free paths of sound waves, any electrons' heat and a film's interfaces are left out.", "known_error": "It usually reads low, and it failed its check on changes. For about 35 chalcogenide glasses and films at room temperature, it gave a median of about 0.75 of the measured value, and 0.6 to 1.15 for eight in ten. Most bulk selenides read about 0.7, as did Ge₂Sb₂Te₅, the best-measured film, while one laboratory's films and two Te-rich glasses mostly read high. It followed the changes among bulk Ge–Ga–Se glasses, but among like tellurides it did worse than assuming none. Other temperatures are unchecked, and many such glasses soften or crystallise below 600 K.", "at_300_k_w_per_m_k": 0.2, "along_x_y_and_z_at_300_k_w_per_m_k": [0.2, 0.212, 0.186], "by_temperature_w_per_m_k": {"100 K": 0.176, "150 K": 0.189, "200 K": 0.195, "250 K": 0.198, "300 K": 0.2, "400 K": 0.201, "500 K": 0.202, "600 K": 0.203}}, "dielectric_response": {"method": "Perturbation theory in r²SCAN+rVV10 by our DFT code, on one shifted k-point, with the ions' part from the harmonic modes at Γ. One soft mode can dominate that part in a cell.", "known_error": "These weren't checked against measurements, and defect levels in a quenched cell's gap can inflate them. In 99 chalcogenide cells the electronic constant was a median 6% above that of a method in VASP, and the static one 9%. In this cell, the program warned that the k-points may be too few for this response.", "electronic_dielectric_constant": 12.1, "static_dielectric_constant": 18.0, "mean_born_charges_e": {"As": -0.44, "Ge": 1.71, "Se": -1.9}}, "run_times": ["r²SCAN+rVV10 relaxation, perturbation theory with a field and Allen–Feldman sums in our DFT code (97 atoms): 801 s on 16 vCPUs (AMD EPYC)."]}